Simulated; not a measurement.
{"material": "amorphous Hf₅₆Zr₃₃La₁₁ oxide", "family": "amorphous high-κ oxides", "design": {"base": "Hf", "second": "Zr", "second_percent": 33, "third": "La", "third_percent": 11, "fourth": null, "fourth_percent": 0, "nitrogen": 0}, "nominal_atomic_percent": {"Hf": 19.02, "La": 3.74, "O": 66.04, "Zr": 11.21}, "method": "The learned potential PET-MAD-S 1.6 cooled 6 melts of about 100 atoms (starting temperature 4400 to 4500 K) at 97 to 99 K/ps, with its pressure corrected to DFT's, to 45% of their starting temperature, and then to 300 K in a few ps. r²SCAN+rVV10 then relaxed each glass's atoms and volume at 0 K. Springs kept the hot anions from pairing. So fast a quench leaves more disorder than a real glass has, and the composition may really crystallise or unmix. VASP then calculated the cells in r²SCAN+rVV10 at one k-point, without spin. A cell counts as relaxed if no force is over 0.15 eV/Å. A learned potential proposes how the ions follow a strain or a field, and directions in which it slides are pinned. That can leave one cell's modulus a fifth too high. The moduli are Voigt's averages, an upper bound. Neighbours are counted within 1.32 times the cation's usual distance to its three nearest anions, and their means are over the cations. The mean bond length averages each kind of bond's median. The formation energy is from the elements' crystals and molecules, whose runs had their own cutoff and k-meshes, with no correction. The electrons' responses are plain r²SCAN's. The spectrum is of independent electrons on a finer mesh, with the empty bands raised by HSE06's shift. Tauc's line is fitted where α is 30,000 to 200,000 per cm, and no gap is given where it ends well below the cells' lowest transitions. The index is at 633 nm, from ε∞ in a finite field, with that spectrum's dispersion.", "check_against_measurements": {"summary": "Against measurements on dense films and bulk glasses of oxides and oxynitrides, this method's mean error, and its root-mean-square error in a change, were: density 1% low and 5% (45 cases); Young's modulus 18% low and 21% (29 cases); index 1% high and 3% (34 cases); dielectric constant κ 3% low and 37% (76 cases); Tauc gap 13% low and 23% (31 cases, and 1 with no value). Over amorphous materials of all sorts, they were 1% high and 2% for 50 bond lengths, and 1% high and 13% for 53 coordination numbers. No formation energy or thermal conductivity was compared.", "properties": {"density": {"bar": "met", "least_change_taken_as_resolved": "12%"}, "Young's modulus": {"bar": "missed, with an error in a change of 21% (23% among films), against a bar of 11% and 64% for predicting no change", "least_change_taken_as_resolved": "26%"}, "refractive index": {"bar": "missed, with an error in a change of 4.1% among films, against a bar of 3.5% and 19% for predicting no change", "least_change_taken_as_resolved": "7%"}, "dielectric constant κ": {"bar": "missed, with an error in a change of 37% (45% among films), against a bar of 15% and 90% for predicting no change", "least_change_taken_as_resolved": "57%"}, "Tauc gap": {"bar": "missed, with an error in a change of 23%, against a bar of 9% and 39% for predicting no change", "least_change_taken_as_resolved": "26%"}, "mean bond length": {"bar": "missed, with an error in a change of 2.7% among films, against a bar of 2% and 22% for predicting no change", "least_change_taken_as_resolved": "4%"}, "mean coordination number": {"bar": "missed, with an error in a change of 13% (15% among films), against a bar of 10% and 69% for predicting no change", "least_change_taken_as_resolved": "17%"}}}, "known_limit": "In the comparison with measurements, five of nine films with much La or Zr had a calculated κ of 1.6 to 1.8 times the measured one, though two of LaLuO₃ had a third too little. So a rise in κ that comes from adding either may not be real.", "density_g_per_cm3": {"mean": 7.785, "standard_error": 0.084, "cells": 6}, "youngs_modulus_gpa": {"mean": 142.484, "standard_error": 6.682, "cells": 6}, "refractive_index": {"mean": 2.135, "standard_error": 0.006, "cells": 4}, "static_dielectric_constant": {"mean": 22.831, "standard_error": 1.1, "cells": 4}, "tauc_gap_ev": {"mean": 5.281, "standard_error": 0.039, "cells": 4}, "mean_coordination": {"mean": 6.562, "standard_error": 0.056, "cells": 6}, "mean_bond_length_angstrom": {"mean": 2.165, "standard_error": 0.005, "cells": 6}, "formation_energy_ev_per_atom": {"mean": -3.716, "standard_error": 0.01, "cells": 6}, "reuss_lower_bound_on_youngs_modulus_gpa": 131.064, "neighbours": {"Hf": {"O": {"number": 6.342, "median_distance_angstrom": 2.103}}, "La": {"O": {"number": 7.682, "median_distance_angstrom": 2.504}}, "O": {"Hf": {"number": 1.83, "median_distance_angstrom": 2.103}, "La": {"number": 0.428, "median_distance_angstrom": 2.504}, "Zr": {"number": 1.114, "median_distance_angstrom": 2.136}}, "Zr": {"O": {"number": 6.567, "median_distance_angstrom": 2.136}}}, "spectrum": {"note": "Near and below the gap it includes the defect states that so fast a quench leaves.", "photon_energy_ev": [4.3, 4.8, 5.3, 5.8, 6.3, 6.8, 7.3, 7.8, 8.3], "epsilon_2": [0.0, 0.001, 0.055, 0.431, 1.525, 3.1, 4.56, 5.4, 5.655]}, "notes_on_the_results": {"remarks": ["HSE06's highest filled and lowest empty levels at Γ, which may be a defect's, lie 5.20, 4.59, 5.26, 5.18 eV apart in the cells. It puts the six levels on each side of the gap 1.13 eV further apart, on average, than r²SCAN does.", "Tauc's line is fitted to the cells' mean r²SCAN spectrum of independent electrons, raised by that much, where α is 30,000 to 200,000 cm⁻¹. α first reaches 10,000 cm⁻¹ at 5.45 eV and 100,000 cm⁻¹ at 6.05 eV.", "The cells' own indices are 2.120, 2.134, 2.146, 2.140, and those cells' mean density is 7.907 g/cm³."]}, "run_times": ["melt and quench on the learned potential PET-MAD-S 1.6 (with VASP's single points, to correct its pressure), 6 runs (98 to 100 atoms): 7,110 to 9,488 s each on 4 vCPUs (AMD EPYC).", "r²SCAN+rVV10 relaxation in VASP, 6 runs (98 to 100 atoms): 499 to 4,974 s each on 16 vCPUs (AMD EPYC, Intel Xeon).", "r²SCAN response to a field in VASP, 4 runs (100 atoms): 1,990 to 4,044 s each on 16 vCPUs (AMD EPYC).", "r²SCAN+rVV10 force constants in VASP, 4 runs (100 atoms): 772 to 1,202 s each on 16 vCPUs (AMD EPYC).", "r²SCAN+rVV10 elastic constants in VASP, 6 runs (98 to 100 atoms): 1,135 to 3,195 s each on 16 vCPUs (AMD EPYC, Intel Xeon).", "HSE06 levels in VASP, 4 runs (100 atoms): 227 to 382 s each on 16 vCPUs (AMD EPYC, Intel Xeon).", "r²SCAN optical spectrum in VASP, 4 runs (100 atoms): 720 to 1,293 s each on 16 vCPUs (AMD EPYC, Intel Xeon)."]}